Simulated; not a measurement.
{"material": "amorphous SiO₂/largely crystalline HfO₂ with an oxide layer of 75% U and 25% Yb", "family": "dipole layers between amorphous silica and largely crystalline hafnia", "design": {"dopant": "U", "codopant": "Yb", "share": 25}, "added_cations_1e14_per_cm2": {"U": 5.44, "Yb": 1.81}, "method": "Learned potentials made this structure. NEP89 quenched the two films, and PET-MAD relaxed them, and then, with every mass set to 25 u, melted the middle of the stack at 5000 K, held it at 3200 K for 4.5 ps, cooled it to 1400 K in 9 ps and then to 100 K, and relaxed it. r²SCAN in VASP at 420 eV (PAW, Γ point, dipole correction) then relaxed it for up to 12 steps, towards 0.12 eV/Å. Atoms tagged 0 stayed where the potentials put them, and those tagged 2 moved as one body. A threshold shift is the vacuum step of a blank, which is the same stack with a layer of HfO₂, less this stack's. The learned potential is poor for open 4f shells, so it melted Lu in place of Yb, and only the DFT relaxation tells the two apart. There Yb is trivalent, with its 4f electrons held in the core, so their levels are left out of the gap. Our DFT code has no PAW file of Eu, Gd or Yb with 4f in the core, so VASP calculated these cells. The undoped ones are our DFT code's.", "check_against_measurements": "This method missed its check: for six elements, differences between mean shifts were 0.32 V off, where 0.25 was allowed and predicting no change gives 0.44. That supports a large change's direction, and not its size. The other quantities are unchecked. No measured shift was compared for U. No measured shift was compared for Yb.", "limits": "There is no silicon channel, gate metal or fixed charge, and the layer was put at the interface by hand. The potentials have no explicit long-range electrostatics. PET-MAD's energies favour large dipoles more than r²SCAN's do, so it probably exaggerates differences between layers. The slab's free faces can set its gap. The melt's height is fixed by an assumed volume for each oxide, which the added thickness mostly repeats.", "note": "This is one small glass. Its step scatters from glass to glass by 0.6 to 1.2 V, depending on the layer, so only the mean of many is a prediction. A state's shares are of its weight inside VASP's PAW spheres, and another division would give other shares.", "zero_of_the_shifts": "The blank only adds HfO₂ to HfO₂, which should shift nothing, yet its vacuum step lies 0.26 ± 0.05 V from that of the stack with no layer, for an unknown cause. So the zero of these shifts is unsure by about that much, and those from the blank were mostly more negative than the measured ones. This layer's mean shift is negative from the blank and positive from the stack with no layer, so the calculation doesn't show which way it moves a threshold.", "threshold_shift_of_all_cells_V": {"mean": -0.079, "standard_error": 0.065, "cells": 127, "mean_from_the_stack_with_no_layer": 0.186}, "r2SCAN": {"vacuum_step_hafnia_less_silica_eV": -1.579, "slab_gap_eV": 1.571, "highest_filled_state_shares": {"O": 0.79, "Si": 0.01, "Hf": 0.0, "U": 0.18, "Yb": 0.02}, "lowest_empty_state_shares": {"O": 0.01, "Si": 0.0, "Hf": 0.0, "U": 0.99, "Yb": 0.0}, "threshold_shift_V": -0.014, "largest_force_left_eV_per_angstrom": 0.573, "dopants": {"U": {"effective_coordination_number": 4.52, "oxygen_bond_angstrom": 2.016, "share_of_its_oxygens_on_Si": 0.12, "share_of_its_oxygens_on_Hf": 0.58}, "Yb": {"effective_coordination_number": 5.59, "oxygen_bond_angstrom": 2.213, "share_of_its_oxygens_on_Si": 0.42, "share_of_its_oxygens_on_Hf": 0.42}}, "Si_O_Si_bridges": 44, "oxygens_on_one_Si": 8, "O_O_bonds": 0}, "structure_from_the_learned_potentials": {"cell_angstrom": [10.5, 10.5, 30.0], "elements": "O O O Si O Si O Si O O O Si Si O Si O Si O O Si O O O Si Si O O O Si Si O Si O Si O Si O Si O Si O O Si O Si O O O O Si O O O O O O O O O O Si O Si O Si O O O O O Si O O O O O Hf O Hf Hf Hf Hf O O O O Hf O O Hf O O Hf O O Hf O O Hf O O O Hf O O O O Hf O Hf Hf O O O Hf O Hf O Hf O Hf O O Hf O O O O O O O O O O Hf Hf O Hf O Hf O O Hf O U O O U O U O O U O Yb O Yb O O O O O O O O O O O O O U U O", "tags": "00010110010111000001011011011100011010101001101101001010110000110101000111112111221121212222221222112111212122122211121211122221211211212212211211111111111111111111111111111", "positions_angstrom": [[5.747, 2.725, 7.595], [1.735, 3.892, 5.627], [0.318, 4.396, 7.773], [6.088, 3.276, 9.054], [6.294, 5.914, 7.455], [3.611, 3.754, 10.549], [9.238, 6.689, 11.88], [0.259, 4.372, 6.146], [9.318, 0.576, 5.365], [7.428, 8.502, 11.508], [5.131, 6.697, 5.36], [5.336, 7.112, 13.432], [1.007, 4.753, 9.214], [7.862, 3.227, 14.65], [8.843, 1.992, 6.025], [10.344, 5.91, 5.743], [7.461, 5.685, 8.557], [9.013, 8.357, 6.005], [1.593, 8.544, 7.729], [5.942, 9.139, 11.4], [6.5, 4.325, 5.404], [5.495, 8.861, 9.862], [6.524, 6.356, 12.607], [5.953, 2.95, 6.006], [1.567, 7.854, 9.26], [0.27, 2.242, 14.844], [3.918, 0.04, 8.592], [10.379, 4.518, 10.29], [7.704, 3.077, 13.05], [4.182, 8.942, 8.952], [9.634, 3.344, 5.535], [9.035, 6.769, 6.207], [1.346, 0.962, 8.397], [0.201, 7.397, 11.953], [8.865, 2.015, 12.478], [6.416, 5.857, 5.826], [1.44, 6.386, 12.306], [2.049, 9.017, 6.246], [6.533, 2.169, 10.151], [10.226, 0.905, 8.428], [3.853, 6.428, 13.644], [4.352, 7.884, 7.698], [3.193, 3.701, 6.355], [1.582, 6.264, 9.022], [2.652, 5.526, 12.976], [0.735, 9.336, 5.389], [2.962, 8.405, 9.869], [0.623, 5.061, 17.743], [9.304, 1.963, 7.594], [5.588, 1.771, 11.482], [8.743, 6.346, 7.78], [9.842, 10.011, 7.701], [8.548, 10.319, 13.921], [4.4, 3.028, 5.442], [7.313, 6.36, 10.006], [3.531, 5.275, 6.836], [4.909, 4.206, 9.63], [4.084, 2.276, 11.094], [7.236, 1.981, 5.69], [2.794, 10.474, 6.354], [9.833, 9.723, 6.101], [7.792, 6.409, 5.252], [7.67, 6.859, 11.53], [7.954, 4.236, 11.984], [3.943, 6.858, 6.462], [9.774, 1.153, 9.932], [7.516, 4.09, 8.874], [2.297, 3.82, 9.627], [2.828, 7.73, 5.649], [3.059, 2.506, 7.477], [2.815, 0.906, 7.707], [5.772, 0.206, 11.658], [0.496, 2.93, 19.138], [3.179, 0.923, 15.457], [1.816, 2.925, 16.852], [3.466, 7.803, 18.814], [0.478, 5.654, 24.318], [7.928, 10.493, 19.844], [9.384, 4.356, 18.65], [0.589, 1.619, 20.632], [2.229, 8.318, 23.213], [7.477, 5.655, 24.318], [5.073, 5.44, 19.827], [2.123, 4.568, 14.157], [7.479, 6.907, 22.734], [2.204, 5.574, 20.139], [9.227, 8.318, 23.216], [2.214, 0.072, 17.643], [7.476, 4.183, 22.93], [5.724, 3.067, 23.22], [0.477, 9.433, 22.93], [9.226, 4.507, 24.745], [7.479, 0.402, 24.324], [7.475, 1.656, 22.742], [10.416, 5.778, 15.131], [0.478, 0.401, 24.324], [5.732, 9.755, 24.746], [2.227, 4.505, 24.748], [0.044, 8.06, 15.381], [2.282, 2.812, 21.041], [7.48, 9.436, 22.927], [5.776, 6.598, 17.442], [3.903, 6.84, 20.565], [0.14, 8.431, 13.224], [5.722, 1.699, 24.696], [5.46, 8.174, 20.944], [2.226, 6.947, 24.686], [0.487, 6.794, 20.641], [5.727, 6.95, 24.688], [3.976, 5.654, 24.316], [5.626, 3.826, 18.998], [3.974, 4.181, 22.928], [9.225, 9.753, 24.748], [9.229, 1.697, 24.696], [2.12, 9.417, 19.301], [0.632, 8.011, 19.035], [5.993, 9.559, 19.617], [2.225, 1.695, 24.699], [9.259, 9.024, 19.091], [5.725, 4.509, 24.742], [3.931, 1.434, 20.634], [5.827, 1.177, 15.603], [5.666, 2.926, 20.904], [2.225, 3.064, 23.223], [0.477, 6.906, 22.733], [3.978, 6.907, 22.733], [2.23, 9.752, 24.743], [9.423, 8.193, 20.943], [9.23, 6.948, 24.69], [1.952, 7.572, 16.004], [2.243, 8.083, 21.119], [0.477, 1.654, 22.741], [9.748, 5.334, 20.299], [5.749, 0.476, 21.03], [9.225, 3.066, 23.222], [2.132, 4.083, 18.731], [3.974, 1.656, 22.741], [5.73, 8.318, 23.214], [9.254, 2.428, 21.139], [3.98, 0.402, 24.324], [3.982, 9.434, 22.93], [0.098, 0.118, 19.21], [7.425, 1.722, 20.663], [0.477, 4.181, 22.931], [4.256, 0.737, 16.878], [9.469, 8.356, 17.092], [7.306, 8.482, 18.463], [3.804, 7.132, 16.696], [2.187, 0.306, 20.795], [7.438, 7.223, 16.564], [5.03, 8.451, 12.56], [8.284, 5.712, 17.657], [10.117, 0.342, 13.28], [1.149, 0.757, 12.518], [0.478, 1.064, 16.77], [3.423, 4.731, 11.799], [8.971, 3.049, 10.505], [0.486, 8.112, 10.472], [5.911, 0.877, 18.062], [8.643, 0.729, 16.642], [3.884, 2.742, 18.881], [3.335, 5.325, 17.316], [8.479, 7.456, 15.001], [0.4, 10.014, 15.301], [9.43, 3.151, 16.939], [7.599, 3.128, 19.094], [5.746, 7.275, 14.996], [4.437, 8.959, 16.578], [6.181, 2.488, 12.783], [4.088, 10.295, 19.275], [7.444, 2.174, 16.497], [0.625, 4.087, 15.628], [6.099, 3.544, 16.965]]}, "structure_after_r2SCAN": {"cell_angstrom": [10.5, 10.5, 30.0], "elements": "O O O Si O Si O Si O O O Si Si O Si O Si O O Si O O O Si Si O O O Si Si O Si O Si O Si O Si O Si O O Si O Si O O O O Si O O O O O O O O O O Si O Si O Si O O O O O Si O O O O O Hf O Hf Hf Hf Hf O O O O Hf O O Hf O O Hf O O Hf O O Hf O O O Hf O O O O Hf O Hf Hf O O O Hf O Hf O Hf O Hf O O Hf O O O O O O O O O O Hf Hf O Hf O Hf O O Hf O U O O U O U O O U O Yb O Yb O O O O O O O O O O O O O U U O", "tags": "00010110010111000001011011011100011010101001101101001010110000110101000111112111221121212222221222112111212122122211121211122221211211212212211211111111111111111111111111111", "positions_angstrom": [[5.747, 2.725, 7.595], [1.735, 3.892, 5.627], [0.318, 4.396, 7.773], [6.073, 3.289, 9.037], [6.294, 5.914, 7.455], [3.604, 3.774, 10.515], [9.233, 6.736, 11.843], [0.259, 4.372, 6.146], [9.318, 0.576, 5.365], [7.34, 8.355, 11.568], [5.131, 6.697, 5.36], [5.184, 7.226, 13.268], [1.026, 4.776, 9.198], [7.716, 3.686, 14.426], [8.843, 1.992, 6.025], [10.344, 5.91, 5.743], [7.461, 5.685, 8.557], [9.013, 8.357, 6.005], [1.593, 8.544, 7.729], [5.96, 9.132, 11.325], [6.5, 4.325, 5.404], [5.565, 8.946, 9.767], [6.342, 6.319, 12.622], [5.953, 2.95, 6.006], [1.59, 7.87, 9.23], [-0.03, 2.532, 14.512], [3.918, 0.04, 8.592], [10.408, 4.55, 10.296], [7.564, 3.433, 12.843], [4.203, 8.952, 8.936], [9.634, 3.344, 5.535], [9.035, 6.769, 6.207], [1.346, 0.962, 8.397], [0.136, 7.517, 11.81], [8.745, 2.403, 12.306], [6.416, 5.857, 5.826], [1.447, 6.592, 12.152], [2.049, 9.017, 6.246], [6.517, 2.154, 10.096], [10.226, 0.905, 8.428], [3.745, 6.506, 13.644], [4.352, 7.884, 7.698], [3.193, 3.701, 6.355], [1.611, 6.274, 9.024], [2.584, 5.654, 12.82], [0.735, 9.336, 5.389], [2.987, 8.4, 9.86], [0.368, 5.516, 17.264], [9.304, 1.963, 7.594], [5.573, 1.772, 11.424], [8.743, 6.346, 7.78], [9.842, 10.011, 7.701], [8.451, 10.592, 13.592], [4.4, 3.028, 5.442], [7.25, 6.394, 9.96], [3.531, 5.275, 6.836], [4.906, 4.225, 9.609], [4.061, 2.283, 11.044], [7.236, 1.981, 5.69], [2.794, 10.474, 6.354], [9.833, 9.723, 6.101], [7.792, 6.409, 5.252], [7.613, 6.624, 11.552], [7.814, 4.608, 11.75], [3.943, 6.858, 6.462], [9.761, 1.182, 9.943], [7.516, 4.09, 8.874], [2.291, 3.815, 9.593], [2.828, 7.73, 5.649], [3.059, 2.506, 7.477], [2.815, 0.906, 7.707], [5.848, 0.221, 11.672], [0.212, 3.498, 18.729], [3.146, 1.518, 14.929], [1.524, 3.331, 16.487], [3.217, 8.308, 18.351], [0.204, 6.235, 23.788], [7.706, 10.979, 19.482], [9.118, 4.857, 18.248], [0.326, 2.164, 20.153], [1.955, 8.9, 22.684], [7.203, 6.236, 23.788], [4.755, 5.9, 19.46], [1.934, 4.638, 13.891], [7.205, 7.488, 22.205], [1.914, 6.14, 19.699], [8.954, 8.899, 22.687], [2.037, 0.511, 17.116], [7.202, 4.764, 22.401], [5.451, 3.648, 22.691], [0.203, 10.014, 22.401], [8.952, 5.088, 24.216], [7.205, 0.984, 23.794], [7.202, 2.238, 22.213], [10.424, 6.22, 14.676], [0.204, 0.983, 23.795], [5.458, 10.336, 24.216], [1.954, 5.086, 24.218], [-0.061, 8.372, 15.03], [2.02, 3.378, 20.519], [7.206, 10.017, 22.397], [5.483, 7.007, 17.128], [3.652, 7.351, 20.114], [0.077, 8.669, 12.99], [5.448, 2.28, 24.167], [5.182, 8.714, 20.439], [1.952, 7.528, 24.156], [0.247, 7.354, 20.147], [5.453, 7.531, 24.158], [3.702, 6.236, 23.787], [5.309, 4.371, 18.468], [3.7, 4.763, 22.398], [8.952, 10.335, 24.219], [8.955, 2.278, 24.167], [1.902, 9.924, 18.846], [0.386, 8.585, 18.547], [5.766, 10.12, 19.178], [1.951, 2.276, 24.169], [9.028, 9.613, 18.658], [5.451, 5.09, 24.213], [3.701, 1.983, 20.143], [5.752, 1.374, 15.385], [5.387, 3.446, 20.376], [1.951, 3.646, 22.693], [0.203, 7.487, 22.203], [3.704, 7.488, 22.203], [1.956, 10.334, 24.214], [9.182, 8.771, 20.45], [8.956, 7.529, 24.16], [1.851, 7.992, 15.686], [1.987, 8.658, 20.605], [0.203, 2.236, 22.211], [9.474, 5.937, 19.809], [5.472, 0.997, 20.609], [8.952, 3.648, 22.692], [1.89, 4.598, 18.344], [3.7, 2.237, 22.211], [5.456, 8.9, 22.684], [8.96, 2.983, 20.592], [3.706, 0.983, 23.794], [3.708, 10.016, 22.4], [-0.108, 0.667, 18.714], [7.126, 2.261, 20.132], [0.204, 4.763, 22.401], [4.013, 1.148, 16.473], [9.207, 8.774, 16.683], [7.074, 8.994, 18.023], [3.699, 7.553, 16.355], [1.962, 0.881, 20.262], [7.304, 7.832, 16.233], [4.847, 8.469, 12.311], [8.05, 6.183, 17.156], [10.038, 0.652, 12.968], [1.126, 1.09, 12.3], [0.179, 1.447, 16.449], [3.422, 4.848, 11.698], [8.95, 3.115, 10.309], [0.419, 8.19, 10.329], [5.826, 1.566, 17.883], [8.418, 1.098, 16.513], [3.598, 3.241, 18.416], [3.168, 5.717, 17.06], [8.355, 7.682, 14.659], [0.227, 10.339, 14.999], [9.186, 3.548, 16.595], [7.314, 3.74, 18.595], [5.612, 7.723, 14.764], [4.354, 9.509, 16.29], [6.116, 2.696, 12.621], [3.88, 10.831, 18.752], [7.219, 2.586, 16.244], [0.348, 4.432, 15.245], [5.757, 3.907, 16.479]]}, "run_times": ["melt and quench of 2 cells with the learned potential PET-MAD, 64 runs (173 atoms): 2,969 to 5,810 s each on 4 vCPUs (AMD EPYC, Intel Xeon).", "r²SCAN relaxation in VASP, 127 runs (173 atoms): 1,730 to 6,597 s each on 16 vCPUs (AMD EPYC, Intel Xeon).", "HSE06 single point in VASP, 4 runs (173 atoms): 1,782 to 3,195 s each on 16 vCPUs (AMD EPYC, Intel Xeon).", "r²SCAN relaxation in VASP, with no result as it passed its time limit: 24,004 s on 16 vCPUs (Intel Xeon)."]}